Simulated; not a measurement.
{"formula": "Hf5Ge3P", "space_group": "P6_3/mcm", "property": "optical response and colour of a metal", "method": {"name": "r²SCAN", "program": "dft", "known_error": "In our tests on 21 metals, its reflectance near 633 nm missed the measured one by 4 percentage points in the median, but by 19 to 28 in copper, TiN and AuAl₂, and in an earlier test by 38 in VN."}, "notes": ["The spectrum is that of independent particles, without local fields or spin–orbit coupling. The free electrons' damping isn't calculated, but taken as 0.1 eV. The transitions between bands are smeared by 0.1 eV, and their lifetimes, which would smooth peaks and dips, are left out.", "A reflectance is a flat surface's at normal incidence, and the colour is that of its mirror reflection in daylight. They and ε are means over polarisations. The film is free-standing and has that mean ε, and the sunlight is AM1.5G. The sphere is far smaller than the wavelength, and a value for a range is a mean over photon energy. The dip is the lowest clear local minimum from 390 to 750 nm, and its place is only rough.", "The lowest plasmon is taken as the first energy at which ε₁ rises through zero with an ε₂ under 2, or under 5 if that zero is sharp. The strongest peak of energy loss can lie far higher. Over 8 eV ε₁ often grazes zero, so the plasmon can be many eV wide, and another zero could have counted. Its energy hasn't been tested against measurement."], "values": {"unscreened_plasma_energy_of_free_electrons_eV": 3.27, "least_unscreened_plasma_energy_over_polarisations_eV": 2.73, "polarisation_of_plasmon_and_onset": "along c", "lowest_plasmon_eV": 19.04, "interband_onset_eV": null, "reflectance_percent": {"450 nm": 48, "550 nm": 51, "633 nm": 50, "650 nm": 50}, "permittivity_at_633_nm": {"ε1": 6.3, "ε2": 20}, "dip_in_reflectance": {"wavelength_nm": 610, "reflectance_percent": 49}, "interband_ε2": {"0.5 eV": 41, "0.75 eV": 29, "1 eV": 30, "1.25 eV": 26, "1.5 eV": 23, "2 eV": 20, "3 eV": 15, "5 eV": 13}, "colour_CIELAB": {"L*": 77, "a*": -4, "b*": 3, "C*": 5}, "sunlight_absorbed_by_an_opaque_piece_percent": 47, "daylight_through_a_10_nm_film_percent": 21, "width_of_hyperbolic_range_eV": 0.0, "absorption_of_a_small_sphere_in_water_um2_per_um3": {"400 to 700 nm": 12, "700 to 1350 nm": 4.8}, "mean_interband_ε2_from_800_to_2500_nm": 28}, "structure": {"cell": {"a": 8.109, "c": 5.693}, "sites": [["Hf", "4d", "1/3", "2/3", 0], ["Hf", "6g", 0.2622, 0, 0.25], ["Ge", "6g", 0.6027, 0, 0.25], ["P", "2b", 0, 0, 0]], "relaxed_in": "r²SCAN", "starting_structure": "a guess, made by putting other elements into a known structure and scaling its cell"}, "ground_state": {"method": "r²SCAN", "program": "dft", "energy_above_hull_meV_per_atom": 3, "magnetic_order": "none"}, "notes_on_the_results": {"notes": ["The free electrons' plasma energy is 3.27 eV (2.7 across c and 4.1 along c). The plasmon is given for light polarised along c, where the crystal conducts best. That polarisation's ε₁ first rises through zero at 0.86 eV, but with an ε₂ of 33 that is too damped to count as a plasmon. The lowest zero that is sharp, or has little loss, is the plasmon at 19.04 eV.", "For light polarised along c, the ε₂ of the transitions between bands is already over 1 at 0.3 eV, the lowest energy that is looked at, so no onset is given. A clear window, in which it stays under 1 just above the plasmon, is looked for only where the plasmon lies under 5 eV.", "At 633 nm, depending on the polarisation, it reflects 47% across c and 56% along c, a contrast of 9 points.", "The absorption of a small sphere of it in water has no strong, clear peak between 0.5 and 5 eV, but rises to 35 μm² per μm³ by 5 eV. The sphere's plasmon needs ε₁ near −3.5 and a small ε₂.", "From 4.42 eV to 5.35 eV, ε₁ is negative for one polarisation and positive for another, and that is the widest of several such stretches. But to count as hyperbolic it has to be larger in size than ε₂ in both, and no such range is 0.05 eV wide. Within that stretch it comes nearest at 4.56 eV, where ε is 2.7 + 13i across c and −3.4 + 16i along c."]}, "run_times": {"this_property": ["r²SCAN single point with independent-particle optics (18 atoms, 216 k-points, 323 bands, k·p interpolation between the k-points): 6.5 min on 4 vCPUs (Intel Xeon)."]}}